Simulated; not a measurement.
{"material": "Hf0.5Zr0.5O2 with Lu on 6.25% of the cation sites and compensating vacancies on 1.56% of the O sites, stress-free", "series": ["Hf0.5Zr0.5O2 with 2 X on cation sites and 1 anion vacancy, in a cell of 32 formula units, stress-free: the element X changes", "Fluorite oxides with 2 Lu on cation sites and 1 anion vacancy, in a cell of 32 formula units, stress-free: the host changes", "Hf0.5Zr0.5O2 with 2n Lu on cation sites and n anion vacancies, in a cell of 32 formula units, stress-free: the number n changes"], "method": "Plane-wave PAW DFT in our DFT code, with static nuclei, in a neutral periodic cell of 32 formula units, Hf15Zr15Lu2O63. Structures were searched with the learned potential PET-MAD, which also proposed the steps, and relaxed on r²SCAN+rVV10's forces at the k-point (¼, ¼, ¼). Values in r²SCAN, PBEsol and LDA are each relaxed again in that functional, on its own lattice, and HSE06's are single points on the r²SCAN+rVV10 structures. Energies, gaps and charges are taken on four k-points that include Γ, after a search for lower electronic states, which also tries spin in the main method, and in the others if the gap is narrow. A gap is between the last filled and the first empty level there, a defect's included. The smooth cutoff is centred at 570 eV, or 510 eV in HSE06. The cell's edges are free and its angles held. The polar phase's long axis is a, its polar and spacer layers alternate along b, and its polar axis is c. Space groups are those of the pure oxides. The starting state was tested for a plateau by relaxing its atoms further, towards 0.001 eV/Å, and then its cell if they moved, and any fall of over 0.5 meV per formula unit was kept. The reversed states and any minimum on a route weren't tested so. The cations are in one fixed quasi-random arrangement. Coordinations are Hoppe's effective ones, with their weighted bond lengths. The dopants' and vacancies' sites aren't searched again in the reversed state, so it can differ in energy. Uniform reversal is a climbing elastic band on which the rows of anions along c are held in step, as is the ions' net shift along a and b. The atoms are otherwise free. A barrier is its top over the starting state. That top wasn't tested for a second unstable direction, so a lower way may lie beside it. The polarisation is half the charge that a reversal moves along c, by Berry phases. Those phases, and the images' and the reversed state's energies, are at (¼, ¼, ¼). The steepest slope is the field along c at which the band's own path would run downhill throughout. Nothing is relaxed in a field, so it only estimates the intrinsic coercive field. Real films switch by nuclei and moving walls, at lower fields. The free path holds no atoms, and its barrier depends on the cell's size. It was searched with PET-MAD, on which its way between the saddles rests. The other methods have only the saddle that is highest in the main one.", "known_errors": ["The checks against measurements give mean differences, for r²SCAN+rVV10 unless another method is named. Our marks were set beforehand. A value's is in brackets, and changes between compositions or stresses have to be within 50% of their size, with 80% going the right way.", "The polarisation by the tetragonal route, against spontaneous ones inferred from Y-doped HfO2 films: 12% off on 3 values (mark 20%). This met our marks.", "That polarisation, against √3 times the remanent one of (111) HfO2 films with Ce, Y or Zr: 2.1 times as large on 5 values (mark 20%); the changes are 46% off; 2 of 2 go the right way. This missed our marks. A remanent value counts only the part of a film that is polar and switches.", "The steepest slope of a uniform reversal's energy against its polarisation, on the route where it's least, against the coercive fields along c of (111) HfO2 films with Ce, Y or Zr: 7.7 times as large on 5 values (mark 50%). This missed our marks. Films switch by nuclei and moving walls.", "Barriers have no measured values. Other dopants weren't checked, nor the effects of vacancies or strain.", "VASP's r²SCAN+rVV10 differs by 4% on 22 barriers (of 74 meV per formula unit on average).", "In undoped crystals, on 24 barriers (of 106 meV per formula unit on average), the differences from the RPA are 5% for r²SCAN+rVV10, 7% for r²SCAN, 5% for PBEsol, 9% for LDA and 12% for HSE06.", "The free path is searched twice, the second time harder, and the lower sound one is kept. ", "Our DFT code warns that the Berry phases' mesh is coarse, but 2×2×4 k-points changed 15 polarisations by 0.3% at most.", "Another quasi-random arrangement of the dopants changed 48 uniform barriers by 11% on average, and 37 meV per formula unit at most."], "starting_state": {"r²SCAN+rVV10": {"a_b_c_A": [5.255, 5.051, 5.086], "volume_per_cation_site_A3": 33.74, "by_element": {"Lu": {"coordination": 6.3, "bond_A": 2.217, "bader_charge_e": 2.21}, "Hf": {"coordination": 6.7, "bond_A": 2.131, "bader_charge_e": 2.73}, "Zr": {"coordination": 6.6, "bond_A": 2.142, "bader_charge_e": 2.69}, "O": {"coordination": 3.4, "bond_A": 2.139, "bader_charge_e": -1.36}}, "mean_anion_shifts_from_fluorite_A": {"tetragonal_along_a": 0.343, "polar_along_c": 0.272, "antipolar_along_c": 0.268}}, "gap_eV": {"r²SCAN+rVV10": 3.79, "HSE06": 4.93}}, "uniform_reversal": {"by the tetragonal structure": {"motion": "The threefold oxygens go back through their fluorite sites, and the same layers end polar.", "barrier_meV_per_formula_unit": {"r²SCAN+rVV10": 45.6, "r²SCAN": 46.6, "PBEsol": 43.8, "LDA": 39.8, "HSE06": 44.3}, "polarisation_uC_per_cm2": {"r²SCAN+rVV10": 49.3, "r²SCAN": 47.8, "PBEsol": 50.0, "LDA": 51.9}, "steepest_slope_as_a_field_there_and_back_MV_per_cm": {"r²SCAN+rVV10": [11.0, 9.6], "r²SCAN": [11.2, 9.5], "PBEsol": [10.6, 9.6], "LDA": [10.1, 9.2]}, "reversed_state's_energy_meV_per_formula_unit": {"r²SCAN+rVV10": 10.8, "r²SCAN": 10.8, "PBEsol": 10.0, "LDA": 9.6}, "r²SCAN+rVV10": {"tetragonal_minimum": "yes", "anions'_mean_travel_against_the_cations_A": 0.539, "effective_charge_of_an_anion_over_that_travel_e": -1.96, "images": {"charge_switched_uC_per_cm2": [0.0, 6.1, 12.3, 19.2, 27.6, 35.9, 46.4, 59.8, 71.7, 78.8, 85.6, 92.4, 98.7], "energy_meV_per_formula_unit": [0.0, 6.2, 20.0, 33.8, 39.9, 35.8, 30.4, 38.1, 45.5, 41.5, 30.3, 10.8], "largest_force_left_eV_per_A": 0.07}}, "top": {"r²SCAN+rVV10": {"a_b_c_A": [5.212, 5.081, 5.088], "volume_per_cation_site_A3": 33.69, "by_element": {"Lu": {"coordination": 6.7, "bond_A": 2.231, "bader_charge_e": 2.22}, "Hf": {"coordination": 6.4, "bond_A": 2.126, "bader_charge_e": 2.73}, "Zr": {"coordination": 6.4, "bond_A": 2.141, "bader_charge_e": 2.69}, "O": {"coordination": 3.3, "bond_A": 2.139, "bader_charge_e": -1.36}}, "mean_anion_shifts_from_fluorite_A": {"tetragonal_along_a": 0.279, "polar_along_c": -0.112, "antipolar_along_c": -0.088}}, "gap_eV": {"r²SCAN+rVV10": 4.19, "HSE06": 5.37}}}, "with the layers changing roles": {"motion": "The spacer layers turn polar as the polar ones turn into spacers. Halfway is the Pbcn structure, or the tetragonal one where the antipolar shift vanishes.", "barrier_meV_per_formula_unit": {"r²SCAN+rVV10": 50.1, "r²SCAN": 50.0, "PBEsol": 48.2, "LDA": 45.0, "HSE06": 48.2}, "polarisation_uC_per_cm2": {"r²SCAN+rVV10": 49.2, "r²SCAN": 47.4, "PBEsol": 49.7, "LDA": 51.8}, "steepest_slope_as_a_field_there_and_back_MV_per_cm": {"r²SCAN+rVV10": [10.8, 10.3], "r²SCAN": [10.7, 10.1], "PBEsol": [10.4, 9.8], "LDA": [9.9, 9.9]}, "reversed_state's_energy_meV_per_formula_unit": {"r²SCAN+rVV10": 14.2, "r²SCAN": 13.6, "PBEsol": 14.7, "LDA": 15.8}, "antipolar_shift_near_halfway_A": {"r²SCAN+rVV10": 0.02, "r²SCAN": 0.01, "PBEsol": 0.01, "LDA": 0.01}, "r²SCAN+rVV10": {"anions'_mean_travel_against_the_cations_A": 0.537, "effective_charge_of_an_anion_over_that_travel_e": -1.96, "images": {"charge_switched_uC_per_cm2": [0.0, 5.4, 11.0, 16.8, 23.4, 30.4, 37.5, 49.2, 60.2, 67.5, 71.3, 80.7, 86.9, 92.8, 98.4], "energy_meV_per_formula_unit": [0.0, 5.0, 16.2, 29.1, 39.1, 41.9, 38.3, 35.1, 41.4, 48.9, 50.1, 43.1, 30.4, 19.1, 14.2], "largest_force_left_eV_per_A": 0.07}}, "top": {"r²SCAN+rVV10": {"a_b_c_A": [5.217, 5.084, 5.086], "volume_per_cation_site_A3": 33.72, "by_element": {"Lu": {"coordination": 6.6, "bond_A": 2.231, "bader_charge_e": 2.22}, "Hf": {"coordination": 6.3, "bond_A": 2.124, "bader_charge_e": 2.73}, "Zr": {"coordination": 6.4, "bond_A": 2.141, "bader_charge_e": 2.69}, "O": {"coordination": 3.3, "bond_A": 2.137, "bader_charge_e": -1.36}}, "mean_anion_shifts_from_fluorite_A": {"tetragonal_along_a": 0.282, "polar_along_c": -0.108, "antipolar_along_c": 0.096}}, "gap_eV": {"r²SCAN+rVV10": 4.13, "HSE06": 5.29}}}, "across the cation planes": {"motion": "The threefold oxygens go on through a plane of cations, by the Pbcm structure. That moves charge the opposite way to the other two routes.", "barrier_meV_per_formula_unit": {"r²SCAN+rVV10": 151.0, "r²SCAN": 162.8, "PBEsol": 153.2, "LDA": 150.9, "HSE06": 181.6}, "polarisation_uC_per_cm2": {"r²SCAN+rVV10": 66.5, "r²SCAN": 67.6, "PBEsol": 66.3, "LDA": 66.3}, "steepest_slope_as_a_field_there_and_back_MV_per_cm": {"r²SCAN+rVV10": [17.6, 15.9], "r²SCAN": [18.1], "PBEsol": [17.7, 16.5], "LDA": [18.3, 16.6]}, "reversed_state's_energy_meV_per_formula_unit": {"r²SCAN+rVV10": 3.1, "r²SCAN": 3.2, "PBEsol": 2.9, "LDA": 2.7}, "r²SCAN+rVV10": {"anions'_mean_travel_against_the_cations_A": 0.704, "effective_charge_of_an_anion_over_that_travel_e": -2.02, "images": {"charge_switched_uC_per_cm2": [0.0, 7.7, 18.0, 31.3, 47.9, 66.6, 84.2, 100.4, 114.5, 125.3, 133.0], "energy_meV_per_formula_unit": [0.0, 8.4, 39.7, 87.7, 131.7, 150.9, 132.9, 88.3, 41.3, 11.7, 3.1], "largest_force_left_eV_per_A": 0.05}}, "top": {"r²SCAN+rVV10": {"a_b_c_A": [5.29, 5.002, 4.984], "volume_per_cation_site_A3": 32.97, "by_element": {"Lu": {"coordination": 6.0, "bond_A": 2.217, "bader_charge_e": 2.2}, "Hf": {"coordination": 6.1, "bond_A": 2.112, "bader_charge_e": 2.71}, "Zr": {"coordination": 6.0, "bond_A": 2.125, "bader_charge_e": 2.67}, "O": {"coordination": 3.1, "bond_A": 2.11, "bader_charge_e": -1.35}}, "mean_anion_shifts_from_fluorite_A": {"tetragonal_along_a": 0.358, "polar_along_c": 0.613, "antipolar_along_c": 0.614}}, "gap_eV": {"r²SCAN+rVV10": 3.7, "HSE06": 4.75}}}}, "easiest_uniform_route": {"r²SCAN+rVV10": "by the tetragonal structure", "r²SCAN": "by the tetragonal structure", "PBEsol": "by the tetragonal structure", "LDA": "by the tetragonal structure", "HSE06": "by the tetragonal structure"}, "lowest_free_path_found": {"search": "PET-MAD relaxed 14 paths, towards 3 reversed states. The one that was kept, by its r²SCAN+rVV10 top, began as the route by the tetragonal structure, taken as a moving front. It has 4 high summits in PET-MAD, of which r²SCAN+rVV10 refined 1.", "barrier_meV_per_formula_unit": {"r²SCAN+rVV10": 41.3, "r²SCAN": 42.0, "PBEsol": 39.3, "LDA": 34.9, "HSE06": 40.0}, "r²SCAN+rVV10": {"barrier_eV_per_cell": 1.32, "barrier_over_the_lowest_uniform_one": 0.91, "rows_of_oxygen_at_the_top": {"under a fifth of the way": 0, "on their way": 7, "over four fifths of the way": 1}}, "top": {"r²SCAN+rVV10": {"a_b_c_A": [5.21, 5.079, 5.09], "volume_per_cation_site_A3": 33.67, "by_element": {"Lu": {"coordination": 6.8, "bond_A": 2.238, "bader_charge_e": 2.22}, "Hf": {"coordination": 6.5, "bond_A": 2.128, "bader_charge_e": 2.73}, "Zr": {"coordination": 6.4, "bond_A": 2.141, "bader_charge_e": 2.69}, "O": {"coordination": 3.3, "bond_A": 2.14, "bader_charge_e": -1.36}}, "mean_anion_shifts_from_fluorite_A": {"tetragonal_along_a": 0.281, "polar_along_c": -0.12, "antipolar_along_c": -0.094}}, "gap_eV": {"r²SCAN+rVV10": 4.25, "HSE06": 5.43}}}, "changes": {"from": "Hf0.5Zr0.5O2, stress-free", "the barrier to uniform reversal by the tetragonal structure, in meV per formula unit": {"r²SCAN+rVV10": -16.6, "r²SCAN": -14.5, "PBEsol": -15.4, "LDA": -17.1, "HSE06": -15.1, "methods_agree_on_the_sign": "yes"}, "the barrier to uniform reversal with the layers changing roles, in meV per formula unit": "Not compared, as the two cases' bands pass by different structures halfway.", "the barrier to uniform reversal across the cation planes, in meV per formula unit": {"r²SCAN+rVV10": 2.8, "r²SCAN": 1.0, "PBEsol": 0.8, "LDA": 2.6, "HSE06": 0.1, "methods_agree_on_the_sign": "too close to tell"}, "the barrier on the lowest free path found, in meV per formula unit": {"methods_agree_on_the_sign": "yes", "note": "The two paths lead to different reversed states, by different routes, which the methods can rank differently."}, "the polarisation that reverses by the tetragonal structure, in μC/cm²": {"r²SCAN+rVV10": -4.5, "r²SCAN": -4.2, "PBEsol": -4.5, "LDA": -4.8, "methods_agree_on_the_sign": "yes"}, "the polarisation that reverses across the cation planes, in μC/cm²": {"r²SCAN+rVV10": -0.8, "r²SCAN": -0.9, "PBEsol": -0.7, "LDA": -0.4, "methods_agree_on_the_sign": "yes"}}, "r²SCAN+rVV10_structure_at_the_top_by_the_tetragonal_structure": {"cell_A": [[10.424, 0.0, 0.0], [0.0, 10.162, 0.0], [0.0, 0.0, 10.177]], "fractional_positions": {"Lu": "0.9904 0.0057 0.0262; 0.2500 0.5098 0.2814", "Hf": "0.9921 0.0060 0.5272; 0.0022 0.2530 0.7764; 0.9934 0.5013 0.5241; 0.0116 0.7507 0.2732; 0.2404 0.2452 0.5270; 0.2399 0.7417 0.5269; 0.5113 0.2412 0.2828; 0.4999 0.2497 0.7769; 0.5118 0.5108 0.0140; 0.4940 0.5020 0.5222; 0.5081 0.7412 0.2755; 0.7580 0.0077 0.7762; 0.7372 0.2469 0.0312; 0.7421 0.2444 0.5316; 0.7421 0.7563 0.0238", "Zr": "0.0131 0.2484 0.2747; 0.9950 0.5085 0.0288; 0.0039 0.7483 0.7772; 0.2538 0.0017 0.2735; 0.2525 0.9978 0.7696; 0.2366 0.2353 0.0097; 0.2553 0.5041 0.7770; 0.2437 0.7509 0.0236; 0.4948 0.0022 0.0224; 0.4909 0.0026 0.5241; 0.5021 0.7520 0.7683; 0.7622 0.0058 0.2798; 0.7589 0.5035 0.2767; 0.7589 0.5076 0.7753; 0.7456 0.7473 0.5235", "O": "0.1435 0.1231 0.1474; 0.1051 0.1126 0.3947; 0.1428 0.1130 0.6423; 0.1079 0.1244 0.8919; 0.1141 0.3721 0.1327; 0.1568 0.3581 0.3902; 0.0864 0.3592 0.6299; 0.1558 0.3635 0.8766; 0.1424 0.6267 0.1423; 0.1043 0.6202 0.3998; 0.1448 0.6116 0.6459; 0.1062 0.6178 0.8944; 0.0982 0.8679 0.1402; 0.1684 0.8595 0.3827; 0.0885 0.8611 0.6299; 0.1551 0.8632 0.8812; 0.3912 0.1553 0.1429; 0.3562 0.1348 0.4000; 0.3939 0.1295 0.6510; 0.3534 0.1220 0.8938; 0.4131 0.3899 0.3697; 0.3416 0.3815 0.6352; 0.3997 0.3746 0.9089; 0.4000 0.6127 0.1484; 0.3627 0.6434 0.4049; 0.3950 0.6255 0.6508; 0.3589 0.6270 0.8999; 0.3402 0.8954 0.1227; 0.4194 0.8970 0.3664; 0.3416 0.8811 0.6270; 0.4045 0.8830 0.8781; 0.6404 0.1140 0.1515; 0.6106 0.1131 0.4035; 0.6415 0.1206 0.6541; 0.6003 0.1332 0.9033; 0.5775 0.3634 0.1357; 0.6647 0.3568 0.3833; 0.5874 0.3632 0.6355; 0.6538 0.3802 0.8922; 0.6513 0.6167 0.1405; 0.6063 0.6095 0.3921; 0.6447 0.6160 0.6411; 0.6091 0.6314 0.8910; 0.5822 0.8542 0.1256; 0.6644 0.8540 0.3734; 0.5903 0.8634 0.6289; 0.6521 0.8812 0.8881; 0.8860 0.1447 0.1521; 0.8581 0.1358 0.4038; 0.8943 0.1356 0.6491; 0.8479 0.1445 0.8946; 0.8400 0.3936 0.1236; 0.9145 0.3934 0.3732; 0.8384 0.3899 0.6275; 0.9119 0.3970 0.8757; 0.8976 0.6372 0.1506; 0.8562 0.6327 0.3997; 0.8961 0.6337 0.6481; 0.8550 0.6372 0.9010; 0.8358 0.8901 0.1309; 0.9167 0.8921 0.3766; 0.8352 0.8967 0.6217; 0.9011 0.8889 0.8700"}}, "run_times": ["tighter r²SCAN+rVV10 relaxations of the phases in our DFT code, 14 runs (95 atoms): 55 to 207 s each on 8 vCPUs (AMD EPYC, Intel Xeon).", "one route's r²SCAN+rVV10 relaxations and elastic bands in our DFT code, with starts and steps from PET-MAD, 3 runs (95 atoms): 935 to 2,178 s each on 8 vCPUs (AMD EPYC).", "a search for paths with PET-MAD, and its r²SCAN+rVV10 saddles in our DFT code, 2 runs (95 atoms): 1,478 to 1,564 s each on 16 vCPUs (AMD EPYC).", "r²SCAN+rVV10 single points in our DFT code, with a search for lower electronic states and Bader charges (95 atoms): 970 s on 16 vCPUs (AMD EPYC).", "the phases, bands and saddle relaxed again in r²SCAN, in our DFT code, with steps from PET-MAD (95 atoms): 2,149 s on 8 vCPUs (AMD EPYC).", "tighter r²SCAN relaxations of the phases in our DFT code (95 atoms): 339 s on 8 vCPUs (Intel Xeon).", "r²SCAN single points in our DFT code, with a search for lower electronic states (95 atoms): 507 s on 16 vCPUs (AMD EPYC).", "the phases, bands and saddle relaxed again in PBEsol, in our DFT code, with steps from PET-MAD (95 atoms): 1,382 s on 8 vCPUs (AMD EPYC).", "tighter PBEsol relaxations of the phases in our DFT code (95 atoms): 260 s on 8 vCPUs (Intel Xeon).", "PBEsol single points in our DFT code, with a search for lower electronic states (95 atoms): 195 s on 16 vCPUs (Intel Xeon).", "the phases, bands and saddle relaxed again in LDA, in our DFT code, with steps from PET-MAD (95 atoms): 1,871 s on 8 vCPUs (AMD EPYC).", "tighter LDA relaxations of the phases in our DFT code (95 atoms): 212 s on 8 vCPUs (AMD EPYC).", "LDA single points in our DFT code, with a search for lower electronic states (95 atoms): 83 s on 16 vCPUs (AMD EPYC).", "HSE06 single points in our DFT code, with a search for lower electronic states (95 atoms): 89 s on one H100.", "r²SCAN+rVV10 single points in our DFT code, with a search for lower electronic states and Berry phases (95 atoms): 1,470 s on 16 vCPUs (AMD EPYC).", "r²SCAN single points in our DFT code, with a search for lower electronic states and Berry phases (95 atoms): 1,709 s on 16 vCPUs (AMD EPYC).", "PBEsol single points in our DFT code, with a search for lower electronic states and Berry phases (95 atoms): 384 s on 16 vCPUs (AMD EPYC).", "LDA single points in our DFT code, with a search for lower electronic states and Berry phases (95 atoms): 376 s on 16 vCPUs (AMD EPYC).", "r²SCAN+rVV10 single points in our DFT code, with a search for lower electronic states, 2 runs (95 atoms): 156 to 173 s each on 16 vCPUs (AMD EPYC)."]}